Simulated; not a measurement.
{"formula": "InF3", "space_group": "R-3c", "property": "lattice thermal conductivity", "of": {"temperature_K": 300}, "method": {"name": "the phonons' Boltzmann equation with three-phonon, four-phonon and isotope scattering, and wave-like tunnelling between branches, on forces from r²SCAN", "program": "The DFT code, phono3py 4.13 and FourPhonon 1.3, with our own scripts for the force constants", "known_error": "In our test of r²SCAN near 300 K on 44 crystals that are bonded in three dimensions, it lay typically 13% above single crystals' measured values and 50% above polycrystals', and one in ten was off by a factor of 2."}, "notes": ["The conductivity is a mean over directions, for the perfect lattice as it is at 0 K, whether or not that survives to this temperature.", "The force constants were fitted to the forces in 108 randomly displaced supercells, with Born charges found by perturbation theory with r²SCAN.", "The strongest bonds set the cubic forces' share, which says little of a loosely held atom.", "The carriers' medians are weighted by the heat that each mode carries, and that of the free path needn't be the product of the other two. These medians follow whichever modes still carry the heat, so more scattering can raise them.", "Branches are counted from the lowest at each wavevector.", "The phonons' mesh has 1,089 wavevectors, and a listed mode's share of the heat is that of all its equivalent wavevectors together. The modes nearest Γ also stand for the longer waves that the mesh misses, so their shares, and those of the lowest frequencies, depend on the mesh. The four-phonon rates are sampled at random, so the lifetime and share of a mode that is scattered mostly that way can be far off.", "Tunnelling between branches is in the conductivity, and is left out of the shares of the heat and of the medians.", "The grains' walls are taken to scatter every phonon. The values by axis within one grain have the bulk crystal's tunnelling.", "Wavevectors q are in the reciprocal axes of the conventional cell.", "The remaining notes are on the crystal's structure and ground state.", "The gap of a halide in r²SCAN is typically 25 to 35% too narrow, by our tests."], "structure": {"cell": {"a": 5.294, "c": 14.604}, "sites": [["In", "6b", 0, 0, 0], ["F", "18e", 0.3667, 0, 0.25]], "relaxed_in": "r²SCAN", "starting_structure": "a measured one from the Crystallography Open Database"}, "values": {"conductivity_W_per_m_K": 4.9, "conductivity_by_axis_W_per_m_K": {"a": 4.1, "b": 4.1, "c": 6.6}, "isotopically_pure_conductivity_W_per_m_K": 5.0, "conductivity_in_100_nm_grains_W_per_m_K": 4.0, "conductivity_by_axis_within_one_100_nm_grain_W_per_m_K": {"a": 3.5, "b": 3.5, "c": 5.0}, "frequency_below_which_heat_is_carried_in_100_nm_grains_cm-1": {"50%": 60, "90%": 256}, "percent_of_heat_by_the_lowest_three_branches_in_100_nm_grains": 80, "lattice_thermal_diffusivity_mm2_per_s": 2.1, "isochoric_heat_capacity_MJ_per_m3_K": 2.39, "heat_carriers": {"median_free_path_nm": 15, "median_speed_km_per_s": 2.7, "median_lifetime_ps": 5.3, "percent_of_heat_capacity_that_carries_half_the_heat": 3.1}, "frequency_below_which_heat_is_carried_cm-1": {"50%": 53, "90%": 166}, "percent_of_heat_by_frequency_cm-1": {"0 to 50": 45, "50 to 100": 40, "100 to 150": 5, "150 to 200": 2, "200 to 250": 1, "250 to 300": 1, "300 to 350": 1, "350 to 400": 0, "400 to 450": 1, "over 450": 5}, "percent_of_heat_by_branch": {"1": 33, "2": 31, "3": 20, "4": 2, "5": 1, "6": 1, "7 to 24": 13}, "modes_that_carry_the_most_heat": [{"branch": 2, "at": "q = (1/11, 0, 0)", "equivalent_wavevectors": 6, "frequency_cm-1": 15, "speed_km_per_s": 2.9, "lifetime_ps": 53, "percent_of_heat": 2.9}, {"branch": 1, "at": "q = (1/11, 0, 0)", "equivalent_wavevectors": 6, "frequency_cm-1": 13, "speed_km_per_s": 3.0, "lifetime_ps": 48, "percent_of_heat": 2.8}, {"branch": 3, "at": "q = (1/11, 0, 0)", "equivalent_wavevectors": 6, "frequency_cm-1": 23, "speed_km_per_s": 4.1, "lifetime_ps": 22, "percent_of_heat": 2.5}, {"branch": 2, "at": "q = (0, 1/11, 1/3)", "equivalent_wavevectors": 6, "frequency_cm-1": 20, "speed_km_per_s": 2.9, "lifetime_ps": 43, "percent_of_heat": 2.4}, {"branch": 2, "at": "q = (1/11, 1/11, 1/3)", "equivalent_wavevectors": 12, "frequency_cm-1": 30, "speed_km_per_s": 3.4, "lifetime_ps": 16, "percent_of_heat": 2.0}, {"branch": 3, "at": "q = (0, 0, 1/3)", "equivalent_wavevectors": 2, "frequency_cm-1": 29, "speed_km_per_s": 3.8, "lifetime_ps": 36, "percent_of_heat": 1.6}, {"branch": 1, "at": "q = (1/11, 1/11, 1/3)", "equivalent_wavevectors": 12, "frequency_cm-1": 22, "speed_km_per_s": 2.4, "lifetime_ps": 22, "percent_of_heat": 1.3}, {"branch": 1, "at": "q = (0, 1/11, 1/3)", "equivalent_wavevectors": 6, "frequency_cm-1": 17, "speed_km_per_s": 2.2, "lifetime_ps": 38, "percent_of_heat": 1.2}], "heat_capacity_weighted_anharmonic_linewidth_percent_of_frequency": 3.9, "cubic_forces_at_classical_thermal_displacements_percent_of_harmonic": 21, "four_phonon_percent_of_heat_carrying_phonons_scattering": 16, "tunnelling_percent_of_conductivity": 7}, "ground_state": {"method": "r²SCAN", "program": "dft", "energy_above_hull_meV_per_atom": 0, "magnetic_order": "none"}, "notes_on_the_results": {"notes": ["The conductivity would be 19% higher without four-phonon scattering, and 2% lower in the relaxation-time approximation.", "Our own correction for the longest sound waves, which phono3py's mesh samples poorly, gives 7% of the conductivity.", "Tunnelling isn't calculated again for the mean values without four-phonon scattering, with one isotope of each element and in grains, but is held at 0.33 W/(m K).", "By the fitted force constants, the lowest optical mode at Γ is 117 cm⁻¹, with 100% of its kinetic energy on F; and the lowest mode of the waves that double the cell, at q = (0, 1/2, 1), is 43 cm⁻¹, with 77% of its kinetic energy on In and 23% on F.", "A separate calculation of its harmonic spectrum, by frozen waves, found no imaginary mode at its own wavevectors."]}, "run_times": {"this_property": ["Drawing of randomly displaced supercells: 1 s on 4 vCPUs (AMD EPYC).", "r²SCAN single point, 110 runs: from 7 s (24 atoms, 12 k-points) to 21 s (40 atoms, 9 k-points) on 4 vCPUs (AMD EPYC), summing to 24 min.", "r²SCAN single point, 2 runs (40 atoms, 12 k-points): 8 to 11 s each on 16 vCPUs (AMD EPYC).", "r²SCAN DFPT permittivity and Born charges with their ground state (8 atoms, 108 k-points, further k-points of its own for the field's response): 12 s on 4 vCPUs (AMD EPYC).", "phono3py and FourPhonon, phonon Boltzmann transport with three-phonon scattering and randomly sampled four-phonon processes, after a fit of force constants to given forces (8 atoms, 1,089 three-phonon q-points): 3.3 min on 16 vCPUs (AMD EPYC).", "Together these used 2.6 vCPU-hours."]}}